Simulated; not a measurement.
{"formula": "Ba2MgSi2O7", "space_group": "P-42_1m", "property": "point defect", "of": {"defect": "N on O's site", "site": ["O", "2c", 0, 0.5, 0.8616]}, "method": {"name": "HSE06 supercell at one k-point, with the atoms held where r²SCAN left them after a search in PBEsol, and corrected for its size", "program": "VASP 6.6.1, with our DFT code for the band gap and the permittivities, and pydefect 0.10.1 for the correction", "known_error": "Only two deep acceptors' levels were checked, which were 0.06 and 0.13 eV deeper than measured."}, "notes": ["Charges from +1 to −1 were calculated, in a supercell of 48 atoms whose images lie 9.8 Å apart. There, at one mean-value k-point, away from Γ, VASP relaxed twelve defect structures with PBEsol, and then, with r²SCAN, the best at each charge that the defect held. A relaxation stops, often at its first step in the second functional, once it is predicted to gain under 4 meV more in the first or 8 meV in the second, and that gain is counted. One that runs out of steps may have up to 50 meV left. The size correction (after Kumagai and Oba) uses a static permittivity of 7.4 to 8.0 by axis. Of three sites it is on the one that is lowest at a charge of −1, by 0.77 and 0.85 eV in PBEsol. Its other charges were started only there, and on another site its levels may differ.", "Each charge's spin was chosen at a k-point that splits degenerate levels, and in PBEsol unless another came close there, so a higher one may be the true one. Only the nearest neighbours are listed, so longer bonds may be left out.", "The remaining notes are on the crystal's structure and ground state.", "The gap in r²SCAN is typically 20 to 30% too narrow, by our tests."], "caution": "Some of these results are doubtful; see the notes after them.", "values": {"host_band_gap_eV": 6.27, "stable_charges": [1, 0, -1], "transition_levels": [{"charges": "+1/0", "above_valence_band_eV": 0.9, "below_conduction_band_eV": 5.37}, {"charges": "0/-1", "above_valence_band_eV": 2.55, "below_conduction_band_eV": 3.72}]}, "structure": {"cell": {"a": 8.214, "c": 5.424}, "sites": [["Ba", "4e", 0.1648, 0.6648, 0.4899], ["Mg", "2a", 0, 0, 0], ["Si", "4e", 0.3629, 0.8629, 0.0448], ["O", "2c", 0, 0.5, 0.8616], ["O", "4e", 0.3593, 0.8593, 0.7487], ["O", "8f", 0.0778, 0.1944, 0.8226]], "relaxed_in": "r²SCAN", "starting_structure": "a calculated one from the Materials Project"}, "ground_state": {"method": "r²SCAN", "program": "our DFT code", "energy_above_hull_meV_per_atom": 0, "magnetic_order": "none"}, "notes_on_the_results": {"notes": ["VASP then ran HSE06 on three of the defect's structures and on the perfect cell, with the atoms held. Those are the states that were stable in r²SCAN or might become so, and the hybrid hasn't tested any other charge. The valence-band top is the perfect cell's highest level, moved by r²SCAN's step from its k-point to the true top, and the gap of 6.3 eV is HSE06's by our DFT code.", "As the Fermi level rises through the gap, the defect's charge goes from +1 to 0, then −1. (+1/0) lies 0.90 eV above the valence-band top and 5.37 eV below the conduction-band bottom. (0/−1) lies 2.55 eV above the valence-band top and 3.72 eV below the conduction-band bottom.", "Counting from the valence-band top, the study from r²SCAN's energies, in the same gap, has (+1/0) at 1.10 eV; (0/−1) at 2.63 eV.", "At a charge of −1, it has 2 Si at 1.66 Å, where O had 2 Si at 1.67 Å. At a charge of 0, with one unpaired electron and 71% of the atoms' spin on one N, it has 2 Si at 1.73 Å, where O had 2 Si at 1.67 Å. At a charge of +1, with two unpaired electrons and 63% of the atoms' spin on one N, it has 2 Si at 1.76 Å, where O had 2 Si at 1.67 Å.", "HSE06 often makes so wide a gap too narrow, by a few tenths of an eV or, in the widest, by over 2 eV, so levels may lie further from one edge or both than is given, and one just inside the true gap may be missed."]}, "run_times": {"this_property": ["Our DFT code, r²SCAN single point (24 atoms, 24 k-points): 11 s on 4 vCPUs (AMD EPYC).", "Our DFT code, HSE06 single point with band energies (24 atoms, 16 k-points, bands at 1 k-point): 58 s on 16 vCPUs (AMD EPYC).", "Our DFT code, r²SCAN single point with band energies (24 atoms, 54 k-points, bands at 4 k-points): 17 s on 4 vCPUs (AMD EPYC).", "Our DFT code, r²SCAN DFPT Γ-point phonons, permittivity and Born charges with their ground state (24 atoms, 24 k-points, further k-points of its own for the field's response): 50 s on 16 vCPUs (AMD EPYC).", "pydefect, finite-size charge corrections, 13 runs: 2 to 3 s each on 4 vCPUs (AMD EPYC), summing to 30 s.", "Its runs, timed or not, include those on the perfect crystal, and the semilocal search for the defect's structures."]}}